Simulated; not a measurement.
{"formula": "Nd3NiGaSe7", "space_group": "P6_3", "property": "Bader charges", "method": {"name": "r²SCAN, with Bader's analysis of the density", "program": "our DFT code", "known_error": "In our tests on ten compounds of lanthanides with 4f in the core, our DFT code's charge on the lanthanide was 0.03 to 0.08 e higher than VASP's, and no other element's differed by more."}, "notes": ["A Bader charge is not an oxidation state: in a salt it's usually smaller, and in an alloy it also counts how the atoms share the space.", "Our own script averages the atoms' charges, and gives any maximum of the density on a bond between two like atoms of a non-metal or metalloid to those atoms.", "The remaining notes are on the crystal's structure and ground state.", "Nd is calculated as trivalent, with its 4f electrons held in the core, so their moment and levels are left out. Its PAW file is pslibrary's, regenerated with an added f projector that was set by agreement with VASP.", "r²SCAN can choose the wrong magnetic order, or give one to a crystal that really has none."], "caution": "The crystal's structure or ground state is in some doubt; see the notes after the results.", "structure": {"cell": {"a": 10.238, "c": 6.559}, "sites": [["Nd", "6c", 0.1628, 0.3763, 0], ["Ni", "2a", 0, 0, 0.1744], ["Ga", "2b", "1/3", "2/3", 0.5797], ["Se", "2b", "1/3", "2/3", 0.2163], ["Se", "6c", 0.086, 0.5611, 0.7246], ["Se", "6c", 0.1018, 0.23, 0.4101]], "relaxed_in": "r²SCAN", "starting_structure": "a calculated one from the Materials Project"}, "values": {"mean_charges_e": {"Nd": 1.9, "Ni": 0.69, "Ga": 1.09, "Se": -1.07}, "mean_basin_volumes_Å3": {"Nd": 19.8, "Ni": 11.9, "Ga": 13.4, "Se": 30.4}}, "ground_state": {"method": "r²SCAN", "program": "our DFT code", "energy_above_hull_meV_per_atom": 0, "magnetic_order_without_4f_moments": "antiferromagnetic"}, "notes_on_the_results": {"notes": ["The remaining notes are on the crystal's structure and ground state.", "Without a U, the gap in r²SCAN of a compound with moments on an open d shell can be several times too narrow."]}, "run_times": {"this_property": ["Our DFT code, r²SCAN single point with Bader charges (48 atoms, 48 k-points, spin-polarised): 14 min on 16 vCPUs (AMD EPYC)."]}}